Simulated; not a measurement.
{"formula": "SrPd2Al2", "space_group": "P4/nmm", "property": "plasma frequency and Fermi velocity", "method": {"name": "r²SCAN", "program": "The DFT code and BoltzTraP2 26.3.1", "known_error": "In our tests on 28 metals, its plasma frequencies missed the measured ones by 13% in the median and were mostly too high, most of all in the magnets Fe and FeSn, at 1.7 and 2.6 times the measured."}, "notes": ["BoltzTraP2 interpolated the bands from 115 irreducible k-points. The sums over the Fermi surface are at 300 K, without spin–orbit coupling. The plasma frequency is Drude's, unscreened. All electrons are taken to have one mean free path λ, which isn't calculated. Correlations that make electrons heavier are left out."], "values": {"plasma_frequency_eV": 4.98, "rms_fermi_velocity_1e5_m_per_s": 6.28, "resistivity_times_mean_free_path_1e-16_ohm_m2": 13.2, "lowest_plasma_frequency_eV": 3.59, "highest_plasma_frequency_eV": 5.55, "resistivity_times_mean_free_path_along_best_axis_1e-16_ohm_m2": 10.4, "resistivity_times_mean_free_path_along_worst_axis_1e-16_ohm_m2": 29.3}, "structure": {"origin_choice": 2, "cell": {"a": 4.46, "c": 10.076}, "sites": [["Sr", "2c", 0.25, 0.25, 0.244], ["Pd", "2a", 0.75, 0.25, 0], ["Pd", "2c", 0.25, 0.25, 0.6274], ["Al", "2b", 0.75, 0.25, 0.5], ["Al", "2c", 0.25, 0.25, 0.8825]], "relaxed_in": "r²SCAN", "starting_structure": "a calculated one from the Alexandria database"}, "ground_state": {"method": "r²SCAN", "program": "dft", "energy_above_hull_meV_per_atom": 14, "magnetic_order": "none"}, "notes_on_the_results": {"notes": ["The plasma frequency is 5.55 eV in the ab plane and 3.59 along c, with a root mean square of 4.98. On their own k-mesh, these sums have 0.48 states per eV and atom at the Fermi level.", "The resistivity times λ is 10.4 × 10⁻¹⁶ Ω m² in the ab plane and 29.3 along c, with a harmonic mean of 13.2."]}, "run_times": {"this_property": ["r²SCAN single point with band energies (10 atoms, 256 k-points, bands at 50 k-points): 16 s on 4 vCPUs (AMD EPYC).", "r²SCAN single point with band energies, 2 runs (10 atoms, 256 k-points): 7 s (bands at 115 k-points) and 11 s (bands at 320 k-points) on 16 vCPUs (AMD EPYC).", "BoltzTraP2, band interpolation and Boltzmann transport, 2 runs (10 atoms, 10 bands): 9 s (50 irreducible k-points) and 11 s (115 irreducible k-points) on 4 vCPUs (AMD EPYC).", "Together these used 7.2 vCPU-minutes."]}}